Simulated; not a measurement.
{"formula": "ZrNi5Zn7", "space_group": "Imm2", "property": "orbital make-up of the electronic states", "method": {"name": "r²SCAN, with Löwdin's projections of the states", "program": "our DFT code", "known_error": "In our tests on 61 crystals, our DFT code and VASP agreed within 0.05 eV on a centre and 1 point on a share nine times in ten, but another choice of orbitals often changes a share by 10 to 60% of itself, and typically moves a centre by 0.1 eV, or by 0.3 for an early metal's d and 0.7 for a metal's p."}, "notes": ["Our DFT code projects the states on free atoms' orbitals, made orthogonal by Löwdin's method, and our own script averages over energy, so counts and shares are approximate.", "A shell's centre is the mean energy of the middle 80% of its filled states, over all its element's atoms, and its marks are the means around their 10% and 90% points. Its count includes its share of the bonds, so a formally empty shell has one too.", "In our tests against measurement (in arXiv:1505.05245 and arXiv:2007.11150), r²SCAN put the d states of Zn and Cd 1.6 to 3.2 eV too high.", "Energies are from the Fermi level, and states are counted down to −12 eV, or −17 for Zr 4d and Zn 3d. A shell may have gaps between its marks, so its centre is a mean and needn't be a level. Weight in a distant band can pull a mark far out, and the centre too.", "Densities of states are of both spins, and are converged to about 5%, except beside narrow peaks and in dips. Those at the Fermi level are averaged over about 0.1 eV, so beside a steep edge they take in its tail.", "The rest of the states lies in shells that aren't named, such as most elements' outer s, or in no orbital, as between the atoms. Most metals' empty p shells aren't projected on, so their neighbours' counts and shares take in part of that weight."], "structure": {"cell": {"a": 4.911, "b": 8.338, "c": 8.294}, "sites": [["Zr", "2a", 0, 0, 0], ["Ni", "2b", 0, 0.5, 0.3216], ["Ni", "8e", 0.2471, 0.246, 0.7933], ["Zn", "2a", 0, 0, 0.3561], ["Zn", "2a", 0, 0, 0.6732], ["Zn", "2b", 0, 0.5, 0.7632], ["Zn", "4d", 0, 0.2905, 0.5398], ["Zn", "4d", 0, 0.3435, 0.0493]], "relaxed_in": "r²SCAN", "starting_structure": "a calculated one from the Alexandria database"}, "values": {"filled_shells": {"Zr 4d": {"electrons_per_atom": 3.5, "centre_eV": -2.4, "lower_mark_eV": -6.0, "upper_mark_eV": -0.3}, "Ni 3d": {"electrons_per_atom": 9.0, "centre_eV": -1.94, "lower_mark_eV": -3.4, "upper_mark_eV": -0.8}, "Zn 3d": {"electrons_per_atom": 10.0, "centre_eV": -7.49, "lower_mark_eV": -8.0, "upper_mark_eV": -6.9}}, "states_at_the_fermi_level_per_eV_per_atom": 0.54, "mean_states_per_eV_per_atom_in_ranges_from_the_fermi_level": {"−1.5 to 0 eV": 1.02, "−0.3 to 0 eV": 0.52, "0 to 0.3 eV": 0.59, "0 to 1.5 eV": 0.45}, "shares_at_the_fermi_level_percent": {"Ni 3d": 43, "Zr 4d": 22, "Zn 3d": 1, "the rest": 34}, "states_at_the_fermi_level_per_eV_per_atom_of_its_element": {"Zr 4d": 1.59, "Ni 3d": 0.6, "Zn 3d": 0.013}}, "ground_state": {"method": "r²SCAN", "program": "our DFT code", "energy_above_hull_meV_per_atom": 32, "magnetic_order": "none"}, "notes_on_the_results": {"notes": ["Within 1.5 eV of the Fermi level the density of states, per eV and atom and averaged over about 0.1 eV, is highest (1.69) at −0.95 eV. Within 1.5 eV of the Fermi level it is lowest (0.34) at the upper end of that range."]}, "run_times": {"this_property": ["Our DFT code, r²SCAN single point with density of states (13 atoms, 9×9×9 k-mesh, 16×16×16 k-mesh for the density of states): 1.8 min on 16 vCPUs (AMD EPYC)."]}}